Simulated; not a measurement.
{"formula": "Sr7O(BO3)4", "space_group": "C2/c", "property": "effective masses", "method": {"name": "r²SCAN without spin–orbit coupling or phonons, as the bare bands' conductivity masses, averaged over each edge's carriers at 300 K", "program": "The DFT code and BoltzTraP2 26.3.1", "known_error": "We have no test on bands as narrow as its holes', whose masses depend strongly on the functional, and whose real carriers often hop as small polarons, while in our tests the electrons' masses of 12 semiconductors were 8% off HSE06's."}, "notes": ["A carrier's mass is the harmonic mean over directions.", "The distance to the next band is the least at one k-point, among the states within 0.1 eV of the edge.", "A density-of-states mass gives the effective density of states at 300 K, and can lie under the conductivity mass where a band isn't parabolic.", "Values are capped at 50 mₑ. A heavier mass is only rough, and the interpolation's noise can make it far too light.", "Coordinates of k are in the reciprocal axes of the conventional cell.", "The remaining notes are on the crystal's structure and ground state.", "The gap in r²SCAN is typically 20 to 30% too narrow, by our tests."], "structure": {"cell": {"a": 8.335, "b": 19.047, "c": 8.303, "beta": 90.15}, "sites": [["Sr", "4e", 0, 0.0028, 0.25], ["Sr", "4e", 0, 0.1732, 0.25], ["Sr", "4e", 0, 0.4823, 0.25], ["Sr", "8f", 0.1044, 0.3258, 0.97], ["Sr", "8f", 0.2225, 0.1784, 0.6453], ["B", "8f", 0.0987, 0.1186, 0.9346], ["B", "8f", 0.1826, 0.3884, 0.6484], ["O", "4e", 0, 0.2986, 0.25], ["O", "8f", 0.0324, 0.0859, 0.5037], ["O", "8f", 0.0986, 0.4201, 0.526], ["O", "8f", 0.1034, 0.1929, 0.9457], ["O", "8f", 0.1933, 0.3133, 0.6465], ["O", "8f", 0.2189, 0.0863, 0.8498], ["O", "8f", 0.2413, 0.4214, 0.781]], "relaxed_in": "r²SCAN", "starting_structure": "a calculated one from the Open Quantum Materials Database"}, "values": {"electron_mass_mₑ": 0.95, "electron_masses_by_direction_mₑ": {"at 17° from [10−1]": 0.62, "at 17° from [101]": 0.65, "along b": "over 50"}, "electron_density_of_states_mass_mₑ": 1.8, "effective_density_of_conduction_states_at_300_K_per_cm3": 6.2e+19, "conduction_bottom_at": "zone-boundary point k = (0, 1, 0)", "distance_to_the_next_conduction_band_eV": 0.51, "hole_mass_mₑ": 36, "hole_masses_by_direction_mₑ": {"at 19° from the normal to the bc plane": 20, "at 19° from c": 41, "along b": "over 50"}, "hole_density_of_states_mass_mₑ": 16, "effective_density_of_valence_states_at_300_K_per_cm3": 1.7e+21, "valence_top_at": "Γ", "distance_to_the_next_valence_band_eV": 0.0}, "ground_state": {"method": "r²SCAN", "program": "dft", "energy_above_hull_meV_per_atom": 49, "magnetic_order": "none"}, "notes_on_the_results": {"notes": ["Electrons, whose edge lies at the zone-boundary point k = (0, 1, 0): 0.62 mₑ at 17° from [10−1], 0.65 at 17° from [101] and 310 along b, with a harmonic mean of 0.95. Their density-of-states mass, with all bands and valleys, is 1.82 mₑ. At the edge's own wavevector, the next band lies 0.88 eV higher. Among the states within 0.1 eV of the edge, that vertical distance falls to about 0.51 eV.", "The valence band comes within 0.02 eV of its top at the zone-boundary point k = (0, 1, 0) too.", "Holes, whose edge lies at Γ: 19.8 mₑ at 19° from the normal to the bc plane, 41.4 at 19° from c and 120 along b, with a harmonic mean of 36.2. Their band comes within 0.02 eV of that edge at the zone-boundary point k = (0, 1, 0), where the gap counts as direct. Their density-of-states mass, with all bands and valleys, is 16.4 mₑ. At the edge's own wavevector, the next band lies 0.05 eV lower. Among the states within 0.1 eV of the edge, that vertical distance falls to zero."]}, "run_times": {"this_property": ["r²SCAN single point with band energies, 6 runs (48 atoms, 16 k-points): from 10 s (bands at 1 k-point) to 2.1 min (bands at 255 k-points) on 16 vCPUs (AMD EPYC), summing to 7.0 min.", "BoltzTraP2, band interpolation and Boltzmann transport (48 atoms, 13 bands, 399 irreducible k-points): 4 s on 4 vCPUs (Intel Xeon).", "Together these used 1.9 vCPU-hours."]}}